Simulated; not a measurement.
{"material": "amorphous WO₃", "defect": "interstitial Li", "method": "These results are calculated by density functional theory, in the hybrid HSE06 unless a key names another functional. The film is modelled by 6 periodic cells, with no surface, which were chosen from 7 for a low energy and a wide gap. First the learned potential PET-MAD-S 1.6 quenched them from the melt at about 70 K/ps, with springs to keep hot anions from pairing. r²SCAN then aged each by keeping whichever of over 100 local disturbances lowered it, and r²SCAN+rVV10 relaxed it to zero stress. Plain r²SCAN then relaxed its atoms once more. Each site is a random hollow of a cell. The film only relaxes about the defect, and isn't melted or annealed with it, so an impurity that was there during growth may be bonded otherwise. The search can move the defect by a bond or more, and to another place at each charge. Our plane-wave PAW DFT code relaxed each charge at fixed volume and spin, first in r²SCAN (500 eV) from distorted starts and from the neighbouring charges' structures, and then in HSE06 (450 eV) from the best of those, at Γ. Spin–orbit coupling and zero-point motion are left out. Charged cells have Kumagai and Oba's correction, and vertical levels that of Gake et al., both in our own code, with the film's dielectric constants from perturbation theory in r²SCAN, at Γ in one to three of its cells.", "known_error": "In our tests, mostly on vacancies, H and main-group guests in oxides and nitrides, a site's thermodynamic level in HSE06 moved by 0.05 eV in VASP at the same structures (root mean square), by 0.2 in a cell four times as large, and by 0.2 with 60% more starts, which moved a mean of six sites by 0.1. Most hardly moved, and a few by 1 eV or more. Those starts moved HSE06's vertical levels by 0.4 eV, and formation energies in both HSE06 and r²SCAN by 0.2, apart from two sites in Si₃N₄. Where we compared them, HSE06's gaps of such cells lay from about 1.5 eV under measured ones (SiO₂ and AlN) to about 1 over (Nb₂O₅), so whether a level near an edge is in a real film's gap isn't settled.", "check_against_measurements": "In HSE06, eleven vertical levels in amorphous oxides were 0.9 eV from measured absorption, photoemission and detrapping energies (root mean square), which misses our bar of 0.6, though an absorption also has the attraction that these leave out. The error in a change was 1.2 eV, against 2.1 for predicting none. HSE06's thermodynamic levels in two silicate glasses failed against redox potentials in melts: under 80% of pairs were in order, and changes were worse than predicting none. A melt compensates each charge and these cells don't, and the errors follow the defect's charge, by about 1 eV for each unit.", "definitions": "A level is the Fermi level at which two relaxed charges are equal in energy, whatever barrier lies between them. A vertical level keeps the atoms of its first charge, and has no attraction between electron and hole. Each method's edges are its own highest filled and lowest empty levels of the same cell with nothing added. They can be tail states, and they and the film's own traps can lie on the miscoordinated atoms that a fast quench leaves. U is the level at which a charge gains an electron less that at which it loses one. It is given only at sites where every carrier is on or beside the defect, and the spin on the Li changes in both steps with no bond between anions made or broken, so its mean needn't be the difference of the mean levels. A carrier counts as spread if under about half of it lies in a sphere of 15 atoms' volume. So small a cell can't hold a shallow, hydrogen-like state. A state with no unpaired electron is spin-restricted. Each method has its own state of each charge, which is the lowest that it found, except that one with a spread carrier has to be 0.7 eV lower to count, and one with a carrier trapped elsewhere 0.5 eV. Charges that weren't tried can be lower, as the film itself can trap further carriers. A bond is any contact within 0.45 Å of the covalent radii's sum that no third atom bridges at over 80°. Formation energies have the Fermi level at the method's own valence edge, and exchange atoms with bcc Li. They leave out what the glass itself gained, where undoing the defect shows a gain. If the Li held all the change, its formal valence would be the charge. An atom's spin or share is that in its Voronoi cell.", "charges_tried": ["+1", "0"], "site": "1 of 6", "place_angstrom": [5.18, 3.04, 13.37], "the_host_cells_atoms_by_number_of_bonds_in_r2scan": {"O": {"1": 15, "2": 64, "3": 2}, "W": {"4": 1, "5": 11, "6": 15}}, "structure_before_relaxing_made_from_the_r2scan_host": {"lattice_angstrom": [[7.698, -0.561, 0.898], [-0.561, 14.321, 0.004], [0.907, 0.011, 14.801]], "positions_angstrom": {"O1": [1.35, 9.5, 7.92], "O2": [3.73, 1.76, 2.95], "O3": [6.06, 6.35, 1.94], "O4": [3.58, 9.76, 12.14], "O5": [6.29, 10.19, 11.89], "O6": [10.1, 3.61, 9.81], "O7": [5.3, 1.0, 10.21], "O8": [7.81, 2.11, 10.06], "O9": [10.26, 9.09, 4.66], "O10": [-0.92, -0.09, 4.93], "O11": [8.85, 5.37, 15.01], "O12": [6.98, 7.35, 10.54], "O13": [1.47, 10.93, 5.85], "O14": [10.16, 1.88, 11.82], "O15": [6.04, 0.47, 13.98], "O16": [12.64, 7.96, 5.04], "O17": [3.41, 7.59, 2.33], "O18": [2.94, 11.73, 7.85], "O19": [9.33, 4.67, 7.25], "O20": [7.71, 2.51, 12.82], "O21": [6.68, 5.74, 7.9], "O22": [13.32, 10.51, 4.89], "O23": [8.38, 12.3, 5.19], "O24": [4.68, 11.65, 13.75], "O25": [2.79, 12.42, 12.19], "O26": [9.25, 10.91, 2.98], "O27": [7.54, -0.59, 10.08], "O28": [14.45, 11.84, 2.8], "O29": [15.32, 9.04, 5.65], "O30": [7.5, 1.92, 3.49], "O31": [13.77, 7.51, 7.34], "O32": [2.96, 8.09, 13.92], "O33": [8.05, 4.69, 2.91], "O34": [3.86, 0.63, 12.33], "O35": [0.86, 11.74, 9.44], "O36": [11.8, 11.4, 2.44], "O37": [4.53, 11.26, 10.05], "O38": [1.59, 0.71, 1.72], "O39": [5.66, 7.35, 14.58], "O40": [6.41, 5.96, 4.95], "O41": [5.16, 14.16, 3.34], "O42": [6.26, 4.53, 14.89], "O43": [10.97, 11.66, 4.98], "O44": [2.15, 10.61, 14.28], "O45": [1.21, 7.3, 3.85], "O46": [2.71, 8.28, 6.01], "O47": [2.48, 6.06, 0.59], "O48": [1.61, 8.01, 11.43], "O49": [3.02, 2.79, 6.29], "O50": [3.92, 9.3, 8.51], "O51": [3.57, -0.01, 6.26], "O52": [0.04, 13.15, 12.0], "O53": [5.75, 1.41, 7.74], "O54": [0.39, 8.53, 13.76], "O55": [9.5, 4.7, 12.18], "O56": [-0.97, 11.02, 7.58], "O57": [8.79, 0.45, 14.3], "O58": [4.68, 4.62, 6.33], "O59": [1.46, 1.26, 4.37], "O60": [5.32, 12.97, 8.17], "O61": [3.41, 4.15, 13.48], "O62": [2.15, 3.82, 3.98], "O63": [4.08, 6.82, 7.68], "O64": [5.48, 3.75, 3.25], "O65": [5.77, 1.68, 1.38], "O66": [7.61, 4.64, 10.55], "O67": [0.95, 3.47, 14.45], "O68": [15.32, 14.36, 8.68], "O69": [1.82, 7.13, 9.02], "O70": [3.18, 13.22, 14.75], "O71": [7.22, 6.05, 12.89], "O72": [12.82, 10.08, 7.37], "O73": [0.56, 13.01, 6.88], "O74": [9.86, 2.79, 2.2], "O75": [5.25, 1.82, 5.08], "O76": [3.35, 1.48, 8.54], "O77": [2.06, 13.84, 10.21], "O78": [3.59, 6.15, 4.65], "O79": [10.97, 9.08, 1.63], "O80": [5.22, 13.01, 11.88], "O81": [1.01, 10.56, 11.9], "W82": [2.88, 4.51, 5.45], "W83": [3.47, 1.08, 10.26], "W84": [5.54, 6.21, 6.75], "W85": [8.1, 6.28, 11.2], "W86": [1.76, 9.12, 12.82], "W87": [7.0, 0.78, 9.23], "W88": [1.99, 2.05, 2.68], "W89": [13.01, 11.81, 3.7], "W90": [4.63, 11.38, 8.18], "W91": [3.36, 11.4, 15.31], "W92": [4.3, 1.49, 6.63], "W93": [13.62, 8.93, 6.13], "W94": [6.47, 5.24, 3.3], "W95": [7.61, 1.66, 14.37], "W96": [0.75, 11.34, 7.63], "W97": [2.8, 7.82, 4.11], "W98": [1.26, 12.29, 11.23], "W99": [5.77, 1.7, 3.2], "W100": [4.83, 11.04, 11.89], "W101": [2.71, 8.23, 7.85], "W102": [3.22, 7.78, 0.5], "W103": [7.18, 5.96, 14.72], "W104": [0.7, -0.03, 5.43], "W105": [4.22, 13.72, 13.23], "W106": [9.05, 3.36, 11.13], "W107": [2.44, 4.53, 14.81], "W108": [9.48, 10.79, 4.98], "Li109": [5.18, 3.04, 13.37]}}, "gap_in_hse06_ev": 3.86, "gap_in_r2scan_ev": 2.8, "levels": [{"charges": "+1/0", "above_valence_edge_in_hse06_ev": 3.45, "below_conduction_edge_in_hse06_ev": 0.4, "above_valence_edge_in_r2scan_ev": 2.62, "notes_on_hse06": ["Here a carrier lies mainly on the film's atoms beyond the defect's first neighbours at charge 0, in a trap that the film has anyway or that the defect made."]}], "states_in_hse06": [{"charge": "+1", "unpaired_electrons": 0, "lowest_of_the_charges_tried_at_fermi_levels": "below 3.45 eV", "formation_energy_in_r2scan_ev": -5.12, "correction_included_in_hse06_ev": 0.15, "bonds_of_the_added_Li": "O at 1.93, O at 1.93, O at 1.94 Å", "unpaired_electrons_tried_in_either_method": [0], "starts": {"HSE06": 1, "r²SCAN": 7}, "largest_force_ev_per_angstrom": 0.038, "relaxed_positions_of_atoms_that_moved_over_0.15_angstrom": {"O2": [3.76, 1.99, 3.01], "O6": [10.4, 3.81, 9.72], "O7": [5.36, 1.17, 10.25], "O8": [8.0, 2.17, 10.11], "O15": [5.97, 0.29, 14.18], "O17": [3.21, 7.55, 2.33], "O20": [6.88, 2.63, 13.13], "O42": [6.1, 4.73, 14.81], "O45": [1.13, 7.34, 4.03], "O56": [-0.91, 10.86, 7.6], "O57": [8.67, 0.64, 13.89], "O65": [5.8, 1.57, 1.48], "O66": [7.76, 4.67, 10.46], "W95": [7.44, 1.64, 14.46], "W106": [9.29, 3.47, 10.92], "Li109": [5.33, 3.77, 13.32]}}, {"charge": "0", "unpaired_electrons": 1, "carriers": "some trapped elsewhere in the film", "lowest_of_the_charges_tried_at_fermi_levels": "above 3.45 eV", "formation_energy_in_r2scan_ev": -2.5, "bonds_of_the_added_Li": "O at 1.91, O at 1.93, O at 1.93 Å", "atoms_with_most_spin": [{"atom": "W97", "spin": 0.24, "from_the_added_atom_angstrom": 7.1, "bonds": "O at 1.68, O at 1.88, O at 1.90, O at 1.95, O at 1.97, O at 2.27 Å"}, {"atom": "W108", "spin": 0.22, "from_the_added_atom_angstrom": 8.9, "bonds": "O at 1.71, O at 1.85, O at 1.93, O at 1.93, O at 1.94, O at 2.24 Å"}, {"atom": "W91", "spin": 0.15, "from_the_added_atom_angstrom": 7.1, "bonds": "O at 1.77, O at 1.83, O at 1.92, O at 1.93, O at 2.02, O at 2.05 Å"}, {"atom": "W102", "spin": 0.14, "from_the_added_atom_angstrom": 4.6, "bonds": "O at 1.75, O at 1.82, O at 1.84, O at 1.87, O at 1.89 Å"}], "unpaired_electrons_tried_in_either_method": [1], "starts": {"HSE06": 2, "r²SCAN": 13}, "largest_force_ev_per_angstrom": 0.037, "relaxed_positions_of_atoms_that_moved_over_0.15_angstrom": {"O2": [3.77, 1.98, 3.01], "O6": [10.39, 3.82, 9.74], "O7": [5.37, 1.22, 10.26], "O8": [8.02, 2.16, 10.15], "O13": [1.27, 10.92, 5.83], "O15": [5.97, 0.3, 14.17], "O17": [3.1, 7.56, 2.31], "O20": [6.88, 2.63, 13.14], "O27": [7.41, -0.5, 10.02], "O39": [5.69, 7.47, 14.73], "O42": [6.09, 4.74, 14.81], "O45": [1.09, 7.38, 4.11], "O47": [2.48, 6.01, 0.43], "O56": [-0.94, 10.88, 7.64], "O57": [8.67, 0.64, 13.9], "O61": [3.42, 3.98, 13.56], "O65": [5.81, 1.53, 1.49], "O66": [7.75, 4.65, 10.49], "W87": [7.08, 0.94, 9.23], "W95": [7.45, 1.64, 14.47], "W106": [9.29, 3.47, 10.95], "Li109": [5.33, 3.77, 13.35]}}]}